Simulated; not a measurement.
{"formula": "Na2LiAlAs2", "space_group": "Cmce", "property": "electric field gradients and quadrupole couplings", "method": {"name": "r²SCAN", "program": "dft", "known_error": "In our tests on 74 crystals, 83 quadrupole couplings of various elements lay typically 10% from the measured ones, and within 25% four times in five, though small ones can be far off."}, "notes": ["The gradients are for atoms at rest. Vzz is the tensor's principal value of largest size. A coupling is the size of eQVzz/h, for the isotope's tabulated quadrupole moment Q (Stone, IAEA, INDC(NDS)-0833, 2021). A site's number counts its element's sites in the structure's order.", "The remaining notes are on the crystal's structure and ground state.", "The gap in r²SCAN is typically 20 to 30% too narrow, by our tests."], "caution": "Some of these results are doubtful; see the notes after them.", "values": {"sites": {"Na1": {"Vzz_1e21_V_per_m2": 0.175, "asymmetry": 0.44, "isotope": "23Na", "quadrupole_coupling_size_MHz": 0.44, "highest_NQR_line_MHz": 0.227}, "Na2": {"Vzz_1e21_V_per_m2": -0.126, "asymmetry": 0.33, "isotope": "23Na", "quadrupole_coupling_size_MHz": 0.316, "highest_NQR_line_MHz": 0.161}, "Li": {"Vzz_1e21_V_per_m2": 0.01, "asymmetry": 0.94, "isotope": "7Li", "quadrupole_coupling_size_MHz": 0.0093, "highest_NQR_line_MHz": 0.0053}, "Al": {"Vzz_1e21_V_per_m2": -0.17, "asymmetry": 0.28, "isotope": "27Al", "quadrupole_coupling_size_MHz": 0.602, "highest_NQR_line_MHz": 0.178}, "As1": {"Vzz_1e21_V_per_m2": -8.2, "asymmetry": 0.46, "Vzz_axis": "at 88° to its shortest bond (to Al)", "isotope": "75As", "quadrupole_coupling_size_MHz": 61.6, "highest_NQR_line_MHz": 31.9}, "As2": {"Vzz_1e21_V_per_m2": -7.03, "asymmetry": 0.27, "Vzz_axis": "at 84° to its shortest bond (to Al)", "isotope": "75As", "quadrupole_coupling_size_MHz": 52.9, "highest_NQR_line_MHz": 26.8}}}, "structure": {"cell": {"a": 11.881, "b": 13.94, "c": 5.93}, "sites": [["Na", "8e", 0.25, 0.1796, 0.25], ["Na", "8f", 0, 0.1769, 0.7162], ["Li", "8d", 0.3806, 0, 0], ["Al", "8d", 0.1293, 0, 0], ["As", "8e", 0.25, 0.3957, 0.25], ["As", "8f", 0, 0.1066, 0.2164]], "relaxed_in": "r²SCAN", "starting_structure": "a guess, made by putting other elements into another crystal's structure, and relaxing or resizing it with learned potentials"}, "ground_state": {"method": "r²SCAN", "program": "dft", "energy_above_hull_meV_per_atom": 0, "magnetic_order": "none"}, "notes_on_the_results": {"notes": ["By Löwdin's projections, As1's p orbital along the axis of Vzz holds 1.64 electrons, and the two across it 1.38 each on average; As2's p orbital along the axis of Vzz holds 1.62 electrons, and the two across it 1.39 each on average. These counts move charge from anions to cations, so they compare only between sites with like neighbours, and to about 0.03 electron. In our tests such counts followed large changes of a gradient, but not always those of about 10%.", "Where the asymmetry is near 1, Vzz's sign and axis say little.", "The remaining notes are on the crystal's structure and ground state.", "Learned potentials relaxed some other structures of this formula and put them higher, and DFT didn't calculate them, so one may still be lower."]}, "run_times": {"this_property": ["r²SCAN single point with electric field gradients (24 atoms, 80 k-points): 10 s on 16 vCPUs (Intel Xeon).", "r²SCAN single point (24 atoms, 80 k-points): 15 s on 16 vCPUs (Intel Xeon).", "Together these used 6.7 vCPU-minutes."]}}